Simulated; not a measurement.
{"material": "amorphous SiO₂/largely crystalline HfO₂ with an oxide layer of 75% C and 25% Ag", "family": "dipole layers between amorphous silica and largely crystalline hafnia", "design": {"dopant": "C", "codopant": "Ag", "share": 25}, "added_cations_1e14_per_cm2": {"Ag": 1.81, "C": 5.44}, "method": "Learned potentials made this structure. NEP89 quenched the two films, and PET-MAD relaxed them, and then, with every mass set to 25 u, melted the middle of the stack at 5000 K, held it at 3200 K for 4.5 ps, cooled it to 1400 K in 9 ps and then to 100 K, and relaxed it. r²SCAN at 500 eV (PAW, Γ point, dipole correction) then relaxed it for up to 12 steps, towards 0.12 eV/Å. Atoms tagged 0 stayed where the potentials put them, and those tagged 2 moved as one body. The undoped stacks' and crystalline oxides' values were calculated beforehand in the DFT code, with the same PAW files. A threshold shift is the vacuum step of a blank, which is the same stack with a layer of HfO₂, less this stack's. In trials with C alone, no chain of bonds joined the silica to the hafnia in 12 of 16 cells. The shift of such a cell is that of two separate faces with the oxide between them, and not of a bonded gate stack. About half of the carbon was free CO₂.", "check_against_measurements": "This method missed its check: for six elements, differences between mean shifts were 0.32 V off, where 0.25 was allowed and predicting no change gives 0.44. That supports a large change's direction, and not its size. The other quantities are unchecked. No measured shift was compared for Ag. No measured shift was compared for C.", "limits": "There is no silicon channel, gate metal or fixed charge, and the layer was put at the interface by hand. The potentials have no explicit long-range electrostatics. PET-MAD's energies favour large dipoles more than r²SCAN's do, so it probably exaggerates differences between layers. The slab's free faces can set its gap. The melt's height is fixed by an assumed volume for each oxide, which the added thickness mostly repeats.", "note": "This is one small glass. Its step scatters from glass to glass by 0.6 to 1.2 V, depending on the layer, so only the mean of many is a prediction. A state's shares are as the DFT code divides it among the atoms, and another division would give other shares.", "zero_of_the_shifts": "The blank only adds HfO₂ to HfO₂, which should shift nothing, yet its vacuum step lies 0.26 ± 0.05 V from that of the stack with no layer, for an unknown cause. So the zero of these shifts is unsure by about that much, and those from the blank were mostly more negative than the measured ones.", "threshold_shift_of_all_cells_V": {"mean": -0.97, "standard_error": 0.121, "cells": 117, "mean_from_the_stack_with_no_layer": -0.696}, "r2SCAN": {"vacuum_step_hafnia_less_silica_eV": -0.204, "slab_gap_eV": 3.028, "highest_filled_state_shares": {"O": 0.57, "Si": 0.0, "Hf": 0.04, "C": 0.0, "Ag": 0.39}, "lowest_empty_state_shares": {"O": 0.54, "Si": 0.09, "Hf": 0.02, "C": 0.04, "Ag": 0.31}, "threshold_shift_V": -0.53, "largest_force_left_eV_per_angstrom": 1.273, "dopants": {"Ag": {"effective_coordination_number": 2.8, "oxygen_bond_angstrom": 2.28, "share_of_its_oxygens_on_Si": 0.17, "share_of_its_oxygens_on_Hf": 0.5}, "C": {"effective_coordination_number": 2.46, "oxygen_bond_angstrom": 1.221, "share_of_its_oxygens_on_Si": 0.0, "share_of_its_oxygens_on_Hf": 0.53}}, "Si_O_Si_bridges": 47, "oxygens_on_one_Si": 2, "O_O_bonds": 0}, "structure_from_the_learned_potentials": {"cell_angstrom": [10.5, 10.5, 30.0], "elements": "O O Si O O O O O O O Si O O O Si Si O O Si Si O O Si Si O O Si O Si Si O Si Si Si Si Si O Si Si O Si O Si O O O O O Si O O O O O O Si O O O O O O O Si O O Si O O O O O O Hf Hf Hf O O O Hf O O O O O Hf O O O Hf Hf Hf O O O Hf O O O O O Hf O O O O O O O Hf O O O O Hf O Hf O O Hf Hf O O O Hf O O O O O Hf O Hf Hf Hf Hf O Hf O O O Hf O Hf C O O C O Ag C O O O O O O O O Ag O C O C C", "tags": "101000101101001011110110100000111000111111111010111100001000001000010111221122212111221111121222212112122121221211111212211122222221111211122221111111111111111111111", "positions_angstrom": [[8.456, 8.84, 10.062], [10.096, 2.97, 6.126], [1.041, 9.781, 11.234], [10.276, 7.886, 8.249], [8.275, 9.634, 7.606], [0.673, 5.413, 7.368], [8.225, 4.649, 10.514], [6.567, 9.819, 5.461], [1.154, 6.268, 9.844], [0.974, 0.801, 11.77], [7.968, 6.648, 6.475], [3.973, 1.334, 13.697], [10.433, 0.871, 7.671], [6.603, 4.826, 8.467], [6.235, 7.383, 11.879], [10.237, 1.318, 6.116], [3.457, 2.284, 11.186], [9.63, 2.089, 13.034], [8.272, 1.62, 12.154], [2.534, 5.614, 10.418], [8.426, 7.992, 5.619], [1.765, 2.84, 13.106], [4.633, 4.953, 12.186], [3.906, 7.888, 8.025], [3.595, 6.84, 10.369], [9.047, 0.356, 5.492], [1.273, 0.52, 8.502], [5.052, 3.951, 6.646], [8.095, 9.594, 5.993], [8.754, 8.41, 8.558], [5.496, 4.45, 10.884], [3.765, 8.405, 10.788], [3.113, 2.73, 9.669], [2.573, 0.771, 5.962], [4.541, 2.48, 7.096], [5.128, 10.182, 6.126], [2.467, 9.044, 11.548], [0.538, 2.3, 12.207], [8.658, 9.056, 11.641], [7.654, 8.01, 12.422], [6.738, 5.139, 10.049], [5.106, 8.547, 11.694], [3.332, 2.485, 12.792], [2.777, 4.308, 9.508], [3.004, 5.148, 11.917], [2.347, 10.496, 7.398], [7.045, 2.26, 12.918], [4.578, 6.407, 7.876], [9.275, 3.469, 10.109], [0.16, 3.379, 11.02], [6.601, 6.705, 10.453], [8.514, 2.098, 10.606], [7.896, 7.128, 8.044], [5.435, 1.147, 6.808], [3.135, 2.264, 6.3], [9.962, 4.317, 7.088], [8.187, 0.012, 12.134], [4.354, 2.448, 8.703], [2.32, 7.533, 7.786], [6.473, 6.124, 6.118], [8.878, 5.3, 6.365], [1.109, 0.936, 5.281], [4.018, 8.944, 9.3], [0.96, 6.769, 8.262], [9.624, 3.639, 8.535], [4.681, 8.892, 7.012], [5.628, 5.337, 7.269], [1.831, 1.865, 9.2], [3.78, 10.468, 5.202], [10.282, 8.944, 11.88], [2.553, 3.842, 17.416], [0.927, 9.912, 9.625], [5.809, 5.672, 22.787], [7.064, 2.17, 24.368], [8.796, 5.582, 20.596], [5.527, 5.661, 20.409], [8.532, 5.674, 22.974], [5.81, 2.17, 22.786], [5.772, 0.421, 24.743], [6.077, 2.589, 17.297], [5.77, 7.426, 24.743], [1.849, 9.835, 14.648], [1.888, 0.384, 20.332], [8.54, 9.294, 19.724], [0.517, 3.922, 24.735], [9.648, 7.422, 23.261], [6.446, 1.141, 15.89], [9.658, 7.385, 21.21], [4.385, 1.694, 17.88], [5.721, 2.124, 14.396], [6.297, 2.394, 20.78], [7.066, 9.168, 24.368], [5.486, 4.024, 18.792], [3.284, 2.173, 22.983], [5.812, 9.167, 22.785], [9.646, 3.922, 23.26], [0.518, 0.421, 24.736], [5.651, 3.597, 15.679], [8.534, 9.171, 22.975], [9.1, 5.71, 18.493], [0.46, 5.658, 19.62], [4.396, 7.425, 23.273], [6.964, 0.604, 21.198], [8.213, 7.42, 24.791], [2.958, 3.922, 24.795], [3.047, 9.203, 17.951], [5.77, 3.924, 24.744], [2.001, 3.731, 20.676], [8.211, 3.922, 24.787], [1.809, 9.171, 24.368], [7.048, 6.974, 20.458], [0.516, 7.422, 24.736], [4.452, 1.741, 20.349], [7.166, 4.341, 20.765], [3.616, 0.209, 19.128], [4.227, 7.0, 21.239], [1.995, 7.692, 18.453], [0.56, 5.666, 22.779], [0.13, 7.307, 14.509], [1.81, 5.67, 24.367], [7.065, 5.672, 24.368], [9.746, 3.876, 21.192], [4.534, 4.066, 21.215], [0.418, 8.834, 18.57], [9.647, 0.423, 23.262], [3.282, 9.174, 22.983], [2.957, 0.423, 24.798], [3.282, 5.674, 22.981], [0.556, 2.17, 22.781], [8.213, 0.421, 24.79], [4.398, 0.423, 23.274], [9.949, 0.519, 21.187], [0.011, 9.167, 20.505], [0.643, 2.087, 20.56], [6.809, 9.214, 20.688], [4.398, 3.924, 23.271], [1.792, 7.736, 20.451], [3.553, 3.431, 19.273], [9.728, 2.286, 18.926], [0.559, 9.167, 22.781], [8.53, 2.171, 22.974], [1.811, 2.172, 24.367], [2.956, 7.422, 24.796], [2.335, 5.84, 20.987], [2.926, 9.4, 14.62], [3.974, 8.911, 14.59], [5.485, 6.217, 12.784], [10.019, 8.189, 14.926], [3.199, 6.694, 16.67], [8.855, 9.49, 17.595], [8.595, 2.389, 18.407], [0.543, 6.33, 17.493], [5.186, 9.599, 19.688], [1.084, 2.422, 16.481], [8.374, 2.827, 17.217], [2.829, 5.481, 14.737], [3.397, 5.63, 19.319], [1.891, 2.107, 18.579], [9.393, 9.086, 15.336], [9.626, 2.224, 15.403], [4.459, 3.674, 13.186], [3.008, 6.054, 15.713], [7.479, 2.03, 19.01], [10.378, 5.892, 18.481], [1.789, 2.802, 17.403]]}, "structure_after_r2SCAN": {"cell_angstrom": [10.5, 10.5, 30.0], "elements": "O O Si O O O O O O O Si O O O Si Si O O Si Si O O Si Si O O Si O Si Si O Si Si Si Si Si O Si Si O Si O Si O O O O O Si O O O O O O Si O O O O O O O Si O O Si O O O O O O Hf Hf Hf O O O Hf O O O O O Hf O O O Hf Hf Hf O O O Hf O O O O O Hf O O O O O O O Hf O O O O Hf O Hf O O Hf Hf O O O Hf O O O O O Hf O Hf Hf Hf Hf O Hf O O O Hf O Hf C O O C O Ag C O O O O O O O O Ag O C O C C", "tags": "101000101101001011110110100000111000111111111010111100001000001000010111221122212111221111121222212112122121221211111212211122222221111211122221111111111111111111111", "positions_angstrom": [[8.434, 8.851, 10.054], [10.096, 2.97, 6.126], [1.049, 9.748, 11.224], [10.276, 7.886, 8.249], [8.275, 9.634, 7.606], [0.673, 5.413, 7.368], [8.215, 4.612, 10.516], [6.567, 9.819, 5.461], [1.164, 6.267, 9.843], [0.938, 0.764, 11.762], [7.968, 6.648, 6.475], [3.878, 1.25, 13.667], [10.433, 0.871, 7.671], [6.603, 4.826, 8.467], [6.248, 7.342, 11.89], [10.237, 1.318, 6.116], [3.452, 2.277, 11.179], [9.623, 2.1, 13.032], [8.281, 1.581, 12.168], [2.538, 5.611, 10.434], [8.426, 7.992, 5.619], [1.745, 2.815, 13.067], [4.64, 4.903, 12.199], [3.906, 7.888, 8.025], [3.602, 6.83, 10.368], [9.047, 0.356, 5.492], [1.273, 0.52, 8.502], [5.052, 3.951, 6.646], [8.095, 9.594, 5.993], [8.754, 8.41, 8.558], [5.488, 4.412, 10.881], [3.786, 8.39, 10.799], [3.111, 2.728, 9.671], [2.573, 0.771, 5.962], [4.541, 2.48, 7.096], [5.128, 10.182, 6.126], [2.49, 9.043, 11.542], [0.514, 2.271, 12.184], [8.688, 9.009, 11.639], [7.678, 7.959, 12.406], [6.731, 5.109, 10.058], [5.124, 8.51, 11.71], [3.314, 2.452, 12.791], [2.783, 4.309, 9.52], [3.012, 5.148, 11.935], [2.347, 10.496, 7.398], [7.014, 2.161, 12.91], [4.578, 6.407, 7.876], [9.263, 3.43, 10.105], [0.155, 3.353, 10.995], [6.593, 6.675, 10.452], [8.515, 2.058, 10.61], [7.896, 7.128, 8.044], [5.435, 1.147, 6.808], [3.135, 2.264, 6.3], [9.962, 4.317, 7.088], [8.267, -0.032, 12.156], [4.354, 2.448, 8.703], [2.32, 7.533, 7.786], [6.473, 6.124, 6.118], [8.878, 5.3, 6.365], [1.109, 0.936, 5.281], [4.039, 8.928, 9.308], [0.96, 6.769, 8.262], [9.624, 3.639, 8.535], [4.681, 8.892, 7.012], [5.628, 5.337, 7.269], [1.83, 1.869, 9.188], [3.78, 10.468, 5.202], [10.312, 8.857, 11.819], [2.808, 3.146, 17.644], [0.951, 9.898, 9.611], [6.298, 5.175, 22.857], [7.552, 1.673, 24.439], [9.214, 5.169, 20.596], [5.955, 5.094, 20.419], [9.021, 5.177, 23.044], [6.298, 1.674, 22.857], [6.26, -0.076, 24.814], [6.248, 1.967, 17.287], [6.259, 6.93, 24.813], [1.561, 9.504, 14.549], [2.51, -0.697, 20.309], [9.114, 8.843, 19.858], [1.006, 3.426, 24.805], [10.137, 6.926, 23.332], [6.428, 0.711, 15.683], [10.128, 6.852, 21.27], [4.623, 1.041, 17.987], [5.68, 1.879, 14.38], [6.7, 1.87, 20.808], [7.555, 8.672, 24.439], [5.825, 3.316, 18.872], [3.773, 1.676, 23.053], [6.301, 8.671, 22.855], [10.135, 3.426, 23.331], [1.006, -0.075, 24.806], [5.679, 3.164, 15.826], [9.022, 8.675, 23.045], [9.382, 5.307, 18.431], [0.795, 5.065, 19.445], [4.885, 6.928, 23.343], [7.478, 0.137, 21.28], [8.702, 6.924, 24.862], [3.447, 3.426, 24.865], [3.634, 8.353, 18.021], [6.259, 3.428, 24.814], [2.408, 3.218, 20.822], [8.7, 3.426, 24.857], [2.298, 8.674, 24.438], [7.5, 6.423, 20.465], [1.005, 6.926, 24.806], [4.864, 1.082, 20.476], [7.613, 3.803, 20.75], [4.167, -0.607, 19.203], [4.7, 6.44, 21.286], [2.399, 6.979, 18.461], [1.049, 5.17, 22.849], [0.038, 6.313, 14.243], [2.299, 5.173, 24.437], [7.554, 5.176, 24.438], [10.173, 3.403, 21.25], [4.996, 3.493, 21.284], [0.881, 8.166, 18.565], [10.136, -0.074, 23.333], [3.77, 8.678, 23.053], [3.446, -0.074, 24.868], [3.771, 5.177, 23.051], [1.045, 1.674, 22.851], [8.702, -0.076, 24.86], [4.887, -0.074, 23.344], [10.554, 0.068, 21.205], [0.665, 8.679, 20.513], [0.798, 1.854, 20.647], [7.418, 8.734, 20.83], [4.887, 3.428, 23.342], [2.196, 7.032, 20.475], [3.918, 2.746, 19.452], [9.883, 2.003, 18.935], [1.048, 8.671, 22.851], [9.019, 1.675, 23.044], [2.3, 1.675, 24.437], [3.445, 6.926, 24.866], [2.844, 5.296, 21.102], [2.659, 9.135, 14.572], [3.741, 8.735, 14.585], [5.507, 6.163, 12.788], [9.828, 6.911, 14.952], [3.501, 5.845, 16.641], [9.025, 8.037, 17.897], [8.781, 1.926, 18.368], [0.82, 5.745, 17.331], [5.828, 8.972, 19.75], [1.311, 1.728, 16.721], [8.516, 2.338, 17.169], [2.484, 4.433, 15.112], [3.849, 4.987, 19.401], [2.04, 1.504, 18.855], [9.087, 7.53, 15.622], [10.069, 2.225, 15.468], [4.454, 3.626, 13.197], [2.983, 5.093, 15.91], [7.721, 1.412, 18.942], [10.675, 5.35, 18.351], [2.003, 2.14, 17.649]]}, "run_times": ["melt and quench of 2 cells with the learned potential PET-MAD, 64 runs (165 atoms): 2,186 to 5,695 s each on 4 vCPUs (AMD EPYC, Intel Xeon).", "r²SCAN relaxation, 126 runs (165 atoms): 220 to 1,682 s each on 16 vCPUs (AMD EPYC, Intel Xeon).", "HSE06 single point, 4 runs (165 atoms): 579 to 944 s each on 16 vCPUs (AMD EPYC, Intel Xeon)."]}